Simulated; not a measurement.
{"formula": "Am2AlH7", "space_group": "C2/c", "property": "a calculation that gave no result", "of": {"calculation": "an absorption spectrum", "settings": {"gap": "HSE06", "wavelength": 589, "thickness": 500}}, "method": {"name": "an absorption spectrum, for the crystal as relaxed in r²SCAN", "program": "dft"}, "notes": ["The remaining notes are on the crystal's structure and ground state.", "Nearly all the compounds of Am from which the hull is built are copies of like elements' compounds, so a missing competing phase is likelier than usual.", "A partly filled 5f shell has several states in r²SCAN, and a calculation can end in one that is up to 0.1 eV per atom above the lowest, with another gap and another ranking of the magnetic orders. In our tests, r²SCAN's volumes for metals with moments on americium ran from 4 to 15% too large. In our tests against measurement, r²SCAN bound trivalent americium too weakly, by about 0.8 eV for each Am atom, and tetravalent by 0.4. So it can make americium divalent where it really isn't.", "The ground state's moments on americium are the spins alone, without the orbital moments that spin–orbit coupling brings. In trivalent americium, the usual kind, the orbital moment cancels the spin, so americium may really have no moment.", "r²SCAN can choose the wrong magnetic order, or give one to a crystal that really has none."], "caution": "The crystal's structure or ground state is in some doubt; see the notes after the results.", "structure": {"cell": {"a": 13.177, "b": 9.418, "c": 7.669, "beta": 115.82}, "sites": [["Am", "8f", 0.0933, 0.1751, 0.0174], ["Am", "8f", 0.1339, 0.4316, 0.4772], ["Al", "8f", 0.1724, 0.1478, 0.6864], ["H", "8f", 0.0606, 0.4, 0.1294], ["H", "8f", 0.0708, 0.0384, 0.6994], ["H", "8f", 0.0814, 0.1836, 0.4461], ["H", "8f", 0.0921, 0.2944, 0.7247], ["H", "8f", 0.2323, 0.2348, 0.3354], ["H", "8f", 0.2407, 0.0002, 0.6605], ["H", "8f", 0.2447, 0.3558, 0.0689]], "relaxed_in": "r²SCAN", "starting_structure": "a guess, made by putting other elements into another crystal's structure, with its cell estimated from like compounds, by learned potentials and a fit to DFT's volumes"}, "ground_state": {"method": "r²SCAN", "program": "dft", "energy_above_hull_meV_per_atom": 0, "magnetic_order": "ferromagnetic"}, "notes_on_the_results": {"notes": ["It was stopped before it finished.", "The remaining notes are on the crystal's structure and ground state.", "The gap depends on the magnetic order: on the k-points of the final runs in r²SCAN, an order with opposed spins at +18.6 meV per Am has a gap of about 0.4 eV, where the given order has none.", "In r²SCAN, a gap as narrow as this crystal's is often half the real one, or less."]}, "run_times": {"this_calculation": ["r²SCAN single point with independent-particle optics, unfinished (40 atoms, 240 k-points, 197 empty bands, spin-polarised): 5.0 h on 16 vCPUs (Intel Xeon)."]}}